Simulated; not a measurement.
{"formula": "NaLiPd2F6", "space_group": "R3", "property": "electric field gradients and quadrupole couplings", "method": {"name": "r²SCAN", "program": "dft", "known_error": "In our tests on 74 crystals, none a known magnet or with a U, 83 quadrupole couplings lay typically 10% from the measured ones, but small ones can be far off, and in four salts with nearly degenerate d orbitals Fe's Mössbauer splittings were mostly 1.6 to 3 times too large."}, "notes": ["The gradients are for atoms at rest. Vzz is the tensor's principal value of largest size. A coupling is the size of eQVzz/h, for the isotope's tabulated quadrupole moment Q (Stone, IAEA, INDC(NDS)-0833, 2021). A site's number counts its element's sites in the structure's order.", "The gradients are those of the magnetic state, whose order, uneven filling of the orbitals or slight distortion can give a site a gradient or an asymmetry that the structure's symmetry forbids. Where it makes a site's atoms differ, the largest is given. An NQR line leaves out the hyperfine field of that order, which would split it.", "The remaining notes are on the crystal's structure and ground state.", "r²SCAN can choose the wrong magnetic order, or give one to a crystal that really has none."], "caution": "Some of these results are doubtful; see the notes after them.", "values": {"sites": {"Na": {"Vzz_1e21_V_per_m2": 0.55, "asymmetry": 0.0, "Vzz_axis": "along c", "isotope": "23Na", "quadrupole_coupling_size_MHz": 1.37, "highest_NQR_line_MHz": 0.686}, "Li": {"Vzz_1e21_V_per_m2": 0.05, "asymmetry": 0.0, "isotope": "7Li", "quadrupole_coupling_size_MHz": 0.048, "highest_NQR_line_MHz": 0.024}, "Pd1": {"Vzz_1e21_V_per_m2": null}, "Pd2": {"Vzz_1e21_V_per_m2": null}, "F1": {"Vzz_1e21_V_per_m2": 9.58, "asymmetry": 0.52}, "F2": {"Vzz_1e21_V_per_m2": 12.0, "asymmetry": 0.1}}}, "structure": {"cell": {"a": 5.434, "c": 14.89}, "sites": [["Na", "3a", 0, 0, 0], ["Li", "3a", 0, 0, 0.4985], ["Pd", "3a", 0, 0, 0.297], ["Pd", "3a", 0, 0, 0.8004], ["F", "9b", 0.0148, 0.3416, 0.5543], ["F", "9b", 0.0291, 0.6477, 0.0607]], "relaxed_in": "r²SCAN", "starting_structure": "a calculated one from the Alexandria database"}, "ground_state": {"method": "r²SCAN", "program": "dft", "energy_above_hull_meV_per_atom": 31, "magnetic_order": "ferrimagnetic"}, "notes_on_the_results": {"notes": ["In 10²¹ V/m², Vzz comes out as −0.35 (asymmetry 0.00) at Pd1 and −0.41 (asymmetry 0.00) at Pd2. That isn't given as a value, since it's what is left of large parts that cancel, on which our codes have disagreed.", "The remaining notes are on the crystal's structure and ground state.", "Its opposed Pd moments are equal, as in an antiferromagnet, and it counts as ferrimagnetic only because no symmetry relates their sites.", "Without a U, the gap in r²SCAN of a compound with moments on an open d shell can be several times too narrow."]}, "run_times": {"this_property": ["r²SCAN single point with electric field gradients (10 atoms, 7×7×7 k-mesh, spin-polarised): 21 s on 16 vCPUs (Intel Xeon)."]}}